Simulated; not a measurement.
{"series": "the reactions of one O vacancy (at O122, a vacancy of O) in a stack of amorphous Al₂O₃ on amorphous InGa₃Zn₂O₈, by the reagent", "what_changes": "the reagent", "about": "These values are gathered from the members' own records, and the series may have further members that aren't given here. A pair of members is compared in the methods that have both. The methods disagree on it if two put it in opposite orders, each by more than any stated margin, and it's otherwise too close to tell if one is within that margin. Signs are counted likewise. A percentage is null where the mean size is within the margin. Agreement between methods doesn't show that they're right.", "quantities": [{"quantity": "the barrier from the start, in eV", "methods_and_checks": [{"for": ["H that leaves", "a proton that strips its H"], "about": "Plane-wave PAW DFT, with waves that fade out about a cutoff of 510 eV and end at 561, the one k-point (¼, ¼, ¼) and 0.01 eV of Gaussian smearing. A learned potential proposed each route, and r²SCAN and HSE06 each relaxed its ends and its elastic band, unless a member's note says otherwise. The other hybrids are single points on HSE06's path, and the other functionals on r²SCAN's. Each member has its own lowest route, so the partner atoms can differ, as well as what the series changes. A route has a start and an end. Each is this route's own local minimum, with the reactants or the products side by side, and their lowest form can lie well under it. Against 10 measured activation energies of H₂'s reaction with dangling bonds and of the H's loss, with zero-point terms, HSE06 was 0.35 eV off on average (16% of their size). That missed our marks, but beat predicting no change between like cases. The others' mean misses were: HISS 0.36 eV (17%), r²SCAN 0.39 eV (18%). At the Si and Ge of a channel, its barriers counted from H₂ in the gas were on average 0.33 eV too low (21%), and its energies to free an H atom 0.48 eV too high (18%). Some of the measured barriers count from H₂ dissolved in the oxide, which could move that first error by 0.1 eV (6%) either way. Those are all in Si, SiGe, SiC or SiO₂, and no other material's, passivant's or step's energy was checked."}, {"for": ["H₂"], "about": "Plane-wave PAW DFT, with waves that fade out about a cutoff of 510 eV and end at 561, the one k-point (¼, ¼, ¼) and 0.01 eV of Gaussian smearing. A learned potential proposed each route, and r²SCAN and HSE06 each relaxed its ends and its elastic band, unless a member's note says otherwise. The other hybrids are single points on HSE06's path, and the other functionals on r²SCAN's. Each member has its own lowest route, so the partner atoms can differ, as well as what the series changes. A route has a start and an end. Each is this route's own local minimum, with the reactants or the products side by side, and their lowest form can lie well under it. A site alone was relaxed once from the clean stack's structure, with no search for lower forms. Against 10 measured activation energies of H₂'s reaction with dangling bonds and of the H's loss, with zero-point terms, HSE06 was 0.35 eV off on average (16% of their size). That missed our marks, but beat predicting no change between like cases. The others' mean misses were: HISS 0.36 eV (17%), r²SCAN 0.39 eV (18%). At the Si and Ge of a channel, its barriers counted from H₂ in the gas were on average 0.33 eV too low (21%), and its energies to free an H atom 0.48 eV too high (18%). Some of the measured barriers count from H₂ dissolved in the oxide, which could move that first error by 0.1 eV (6%) either way. Those are all in Si, SiGe, SiC or SiO₂, and no other material's, passivant's or step's energy was checked."}], "members": [{"member": "H that leaves", "note": "The step is H in the O vacancy → the vacancy + H on a nearby anion, in a cell of charge +1. In r²SCAN another route's end, with the products placed otherwise, lies 0.26 eV under this one's, so the barrier from there is that much higher. The two paths differ in whether O82–Al149 and O82–Al176 change, so some of the functionals' spread may come from that.", "HSE06": 2.4, "HISS": 2.73, "r²SCAN": 2.42}, {"member": "H₂", "note": "The step is the O vacancy + H₂ → 2 H on its cations. The two paths differ in whether O82–Al176 and O82–Al149 change, so some of the functionals' spread may come from that.", "HSE06": 0.15, "HISS": 0.16, "r²SCAN": 0.12, "r²SCAN+rVV10": 0.12, "RPBE": 0.17}, {"member": "a proton that strips its H", "note": "The step is H in the O vacancy + H on a nearby anion → the vacancy + H₂, in a cell of charge +2.", "HSE06": 1.73, "HISS": 1.84, "r²SCAN": 1.62}], "agreement": {"margin": 0.05, "all methods": {"on_each_member's_sign": {"agree": 3, "disagree": 0}, "on_each_pair's_order": {"agree": 3, "disagree": 0}}, "HISS against HSE06": {"on_each_member's_sign": {"agree": 3, "disagree": 0}, "on_each_pair's_order": {"agree": 3, "disagree": 0}, "mean_difference": 0.15, "mean_absolute_difference_as_percent_of_the_mean_size": 10.5, "mean_absolute_difference_in_changes_between_members_as_percent_of_their_mean_size": 14.2}, "r²SCAN against HSE06": {"on_each_member's_sign": {"agree": 3, "disagree": 0}, "on_each_pair's_order": {"agree": 3, "disagree": 0}, "mean_difference": -0.04, "mean_absolute_difference_as_percent_of_the_mean_size": 3.7, "mean_absolute_difference_in_changes_between_members_as_percent_of_their_mean_size": 5.8}}}, {"quantity": "the reverse barrier, in eV", "methods_and_checks": [{"for": ["H that leaves", "a proton that strips its H"], "about": "Plane-wave PAW DFT, with waves that fade out about a cutoff of 510 eV and end at 561, the one k-point (¼, ¼, ¼) and 0.01 eV of Gaussian smearing. A learned potential proposed each route, and r²SCAN and HSE06 each relaxed its ends and its elastic band, unless a member's note says otherwise. The other hybrids are single points on HSE06's path, and the other functionals on r²SCAN's. Each member has its own lowest route, so the partner atoms can differ, as well as what the series changes. A route has a start and an end. Each is this route's own local minimum, with the reactants or the products side by side, and their lowest form can lie well under it. Against 10 measured activation energies of H₂'s reaction with dangling bonds and of the H's loss, with zero-point terms, HSE06 was 0.35 eV off on average (16% of their size). That missed our marks, but beat predicting no change between like cases. The others' mean misses were: HISS 0.36 eV (17%), r²SCAN 0.39 eV (18%). At the Si and Ge of a channel, its barriers counted from H₂ in the gas were on average 0.33 eV too low (21%), and its energies to free an H atom 0.48 eV too high (18%). Some of the measured barriers count from H₂ dissolved in the oxide, which could move that first error by 0.1 eV (6%) either way. Those are all in Si, SiGe, SiC or SiO₂, and no other material's, passivant's or step's energy was checked."}, {"for": ["H₂"], "about": "Plane-wave PAW DFT, with waves that fade out about a cutoff of 510 eV and end at 561, the one k-point (¼, ¼, ¼) and 0.01 eV of Gaussian smearing. A learned potential proposed each route, and r²SCAN and HSE06 each relaxed its ends and its elastic band, unless a member's note says otherwise. The other hybrids are single points on HSE06's path, and the other functionals on r²SCAN's. Each member has its own lowest route, so the partner atoms can differ, as well as what the series changes. A route has a start and an end. Each is this route's own local minimum, with the reactants or the products side by side, and their lowest form can lie well under it. A site alone was relaxed once from the clean stack's structure, with no search for lower forms. Against 10 measured activation energies of H₂'s reaction with dangling bonds and of the H's loss, with zero-point terms, HSE06 was 0.35 eV off on average (16% of their size). That missed our marks, but beat predicting no change between like cases. The others' mean misses were: HISS 0.36 eV (17%), r²SCAN 0.39 eV (18%). At the Si and Ge of a channel, its barriers counted from H₂ in the gas were on average 0.33 eV too low (21%), and its energies to free an H atom 0.48 eV too high (18%). Some of the measured barriers count from H₂ dissolved in the oxide, which could move that first error by 0.1 eV (6%) either way. Those are all in Si, SiGe, SiC or SiO₂, and no other material's, passivant's or step's energy was checked."}], "members": [{"member": "H that leaves", "note": "The step is H in the O vacancy → the vacancy + H on a nearby anion, in a cell of charge +1. In r²SCAN another route's end, with the products placed otherwise, lies 0.26 eV under this one's, so the barrier from there is that much higher. The two paths differ in whether O82–Al149 and O82–Al176 change, so some of the functionals' spread may come from that.", "HSE06": 0.95, "HISS": 1.04, "r²SCAN": 0.89}, {"member": "H₂", "note": "The step is the O vacancy + H₂ → 2 H on its cations. The two paths differ in whether O82–Al176 and O82–Al149 change, so some of the functionals' spread may come from that.", "HSE06": 1.65, "HISS": 1.82, "r²SCAN": 1.67, "r²SCAN+rVV10": 1.66, "RPBE": 1.52}, {"member": "a proton that strips its H", "note": "The step is H in the O vacancy + H on a nearby anion → the vacancy + H₂, in a cell of charge +2.", "HSE06": 0.55, "HISS": 0.63, "r²SCAN": 0.56}], "agreement": {"margin": 0.05, "all methods": {"on_each_member's_sign": {"agree": 3, "disagree": 0}, "on_each_pair's_order": {"agree": 3, "disagree": 0}}, "HISS against HSE06": {"on_each_member's_sign": {"agree": 3, "disagree": 0}, "on_each_pair's_order": {"agree": 3, "disagree": 0}, "mean_difference": 0.113, "mean_absolute_difference_as_percent_of_the_mean_size": 10.8, "mean_absolute_difference_in_changes_between_members_as_percent_of_their_mean_size": 8.2}, "r²SCAN against HSE06": {"on_each_member's_sign": {"agree": 3, "disagree": 0}, "on_each_pair's_order": {"agree": 3, "disagree": 0}, "mean_difference": -0.01, "mean_absolute_difference_as_percent_of_the_mean_size": 2.9, "mean_absolute_difference_in_changes_between_members_as_percent_of_their_mean_size": 7.3}}}, {"quantity": "the reaction energy, in eV", "methods_and_checks": [{"for": ["H that leaves", "a proton that strips its H"], "about": "Plane-wave PAW DFT, with waves that fade out about a cutoff of 510 eV and end at 561, the one k-point (¼, ¼, ¼) and 0.01 eV of Gaussian smearing. A learned potential proposed each route, and r²SCAN and HSE06 each relaxed its ends and its elastic band, unless a member's note says otherwise. The other hybrids are single points on HSE06's path, and the other functionals on r²SCAN's. Each member has its own lowest route, so the partner atoms can differ, as well as what the series changes. A route has a start and an end. Each is this route's own local minimum, with the reactants or the products side by side, and their lowest form can lie well under it. Against 10 measured activation energies of H₂'s reaction with dangling bonds and of the H's loss, with zero-point terms, HSE06 was 0.35 eV off on average (16% of their size). That missed our marks, but beat predicting no change between like cases. The others' mean misses were: HISS 0.36 eV (17%), r²SCAN 0.39 eV (18%). At the Si and Ge of a channel, its barriers counted from H₂ in the gas were on average 0.33 eV too low (21%), and its energies to free an H atom 0.48 eV too high (18%). Some of the measured barriers count from H₂ dissolved in the oxide, which could move that first error by 0.1 eV (6%) either way. Those are all in Si, SiGe, SiC or SiO₂, and no other material's, passivant's or step's energy was checked."}, {"for": ["H₂"], "about": "Plane-wave PAW DFT, with waves that fade out about a cutoff of 510 eV and end at 561, the one k-point (¼, ¼, ¼) and 0.01 eV of Gaussian smearing. A learned potential proposed each route, and r²SCAN and HSE06 each relaxed its ends and its elastic band, unless a member's note says otherwise. The other hybrids are single points on HSE06's path, and the other functionals on r²SCAN's. Each member has its own lowest route, so the partner atoms can differ, as well as what the series changes. A route has a start and an end. Each is this route's own local minimum, with the reactants or the products side by side, and their lowest form can lie well under it. A site alone was relaxed once from the clean stack's structure, with no search for lower forms. Against 10 measured activation energies of H₂'s reaction with dangling bonds and of the H's loss, with zero-point terms, HSE06 was 0.35 eV off on average (16% of their size). That missed our marks, but beat predicting no change between like cases. The others' mean misses were: HISS 0.36 eV (17%), r²SCAN 0.39 eV (18%). At the Si and Ge of a channel, its barriers counted from H₂ in the gas were on average 0.33 eV too low (21%), and its energies to free an H atom 0.48 eV too high (18%). Some of the measured barriers count from H₂ dissolved in the oxide, which could move that first error by 0.1 eV (6%) either way. Those are all in Si, SiGe, SiC or SiO₂, and no other material's, passivant's or step's energy was checked."}], "members": [{"member": "H that leaves", "note": "The step is H in the O vacancy → the vacancy + H on a nearby anion, in a cell of charge +1. In r²SCAN another route's end, with the products placed otherwise, lies 0.26 eV under this one's, so the barrier from there is that much higher. The two paths differ in whether O82–Al149 and O82–Al176 change, so some of the functionals' spread may come from that.", "HSE06": 1.44, "HISS": 1.69, "r²SCAN": 1.53}, {"member": "H₂", "note": "The step is the O vacancy + H₂ → 2 H on its cations. The two paths differ in whether O82–Al176 and O82–Al149 change, so some of the functionals' spread may come from that.", "HSE06": -1.5, "HISS": -1.67, "r²SCAN": -1.55, "r²SCAN+rVV10": -1.53, "RPBE": -1.34}, {"member": "a proton that strips its H", "note": "The step is H in the O vacancy + H on a nearby anion → the vacancy + H₂, in a cell of charge +2.", "HSE06": 1.17, "HISS": 1.21, "r²SCAN": 1.05}], "agreement": {"margin": 0.05, "all methods": {"on_each_member's_sign": {"agree": 3, "disagree": 0}, "on_each_pair's_order": {"agree": 3, "disagree": 0}}, "HISS against HSE06": {"on_each_member's_sign": {"agree": 3, "disagree": 0}, "on_each_pair's_order": {"agree": 3, "disagree": 0}, "mean_difference": 0.04, "mean_absolute_difference_as_percent_of_the_mean_size": 11.2, "mean_absolute_difference_in_changes_between_members_as_percent_of_their_mean_size": 14.3}, "r²SCAN against HSE06": {"on_each_member's_sign": {"agree": 3, "disagree": 0}, "on_each_pair's_order": {"agree": 3, "disagree": 0}, "mean_difference": -0.0267, "mean_absolute_difference_as_percent_of_the_mean_size": 6.3, "mean_absolute_difference_in_changes_between_members_as_percent_of_their_mean_size": 7.1}}}]}